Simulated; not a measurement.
{"material": "amorphous SiO₂/largely crystalline HfO₂ with an oxide layer of 50% Eu and 50% La", "family": "dipole layers between amorphous silica and largely crystalline hafnia", "design": {"dopant": "La", "codopant": "Eu", "share": 50}, "added_cations_1e14_per_cm2": {"Eu": 3.63, "La": 3.63}, "method": "Learned potentials made this structure. NEP89 quenched the two films, and PET-MAD relaxed them, and then, with every mass set to 25 u, melted the middle of the stack at 5000 K, held it at 3200 K for 4.5 ps, cooled it to 1400 K in 9 ps and then to 100 K, and relaxed it. r²SCAN in VASP at 420 eV (PAW, Γ point, dipole correction) then relaxed it for up to 12 steps, towards 0.12 eV/Å. Atoms tagged 0 stayed where the potentials put them, and those tagged 2 moved as one body. A threshold shift is the vacuum step of a blank, which is the same stack with a layer of HfO₂, less this stack's. The learned potential is poor for open 4f shells, so it melted Y in place of Eu, and only the DFT relaxation tells the two apart. There Eu is trivalent, with its 4f electrons held in the core, so their levels are left out of the gap. Our DFT code has no PAW file of Eu, Gd or Yb with 4f in the core, so VASP calculated these cells. The undoped ones are our DFT code's.", "check_against_measurements": "This method missed its check: for six elements, differences between mean shifts were 0.32 V off, where 0.25 was allowed and predicting no change gives 0.44. That supports a large change's direction, and not its size. The other quantities are unchecked. No measured shift was compared for Eu.", "limits": "There is no silicon channel, gate metal or fixed charge, and the layer was put at the interface by hand. The potentials have no explicit long-range electrostatics. PET-MAD's energies favour large dipoles more than r²SCAN's do, so it probably exaggerates differences between layers. The slab's free faces can set its gap. The melt's height is fixed by an assumed volume for each oxide, which the added thickness mostly repeats.", "note": "This is one small glass. Its step scatters from glass to glass by 0.6 to 1.2 V, depending on the layer, so only the mean of many is a prediction. A state's shares are of its weight inside VASP's PAW spheres, and another division would give other shares.", "zero_of_the_shifts": "The blank only adds HfO₂ to HfO₂, which should shift nothing, yet its vacuum step lies 0.26 ± 0.05 V from that of the stack with no layer, for an unknown cause. So the zero of these shifts is unsure by about that much, and those from the blank were mostly more negative than the measured ones.", "threshold_shift_of_all_cells_V": {"mean": -0.536, "standard_error": 0.068, "cells": 127, "mean_from_the_stack_with_no_layer": -0.275}, "r2SCAN": {"vacuum_step_hafnia_less_silica_eV": -0.961, "slab_gap_eV": 4.189, "highest_filled_state_shares": {"O": 0.86, "Si": 0.0, "Hf": 0.06, "La": 0.03, "Eu": 0.04}, "lowest_empty_state_shares": {"O": 0.14, "Si": 0.0, "Hf": 0.86, "La": 0.0, "Eu": 0.0}, "threshold_shift_V": -0.004, "largest_force_left_eV_per_angstrom": 0.193, "dopants": {"Eu": {"effective_coordination_number": 5.03, "oxygen_bond_angstrom": 2.277, "share_of_its_oxygens_on_Si": 0.45, "share_of_its_oxygens_on_Hf": 0.55}, "La": {"effective_coordination_number": 5.02, "oxygen_bond_angstrom": 2.44, "share_of_its_oxygens_on_Si": 0.35, "share_of_its_oxygens_on_Hf": 0.59}}, "Si_O_Si_bridges": 42, "oxygens_on_one_Si": 12, "O_O_bonds": 0}, "HSE06_on_that_structure": {"slab_gap_eV": 5.201}, "structure_from_the_learned_potentials": {"cell_angstrom": [10.5, 10.5, 29.0], "elements": "O Si Si Si O O O Si O O O O O O O Si O O Si Si O O Si O O Si O O Si O Si O Si O Si O O O Si O O O O O Si Si O O O Si O O O O Si O O Si O O O O O Si O Si O Si Si Si O O O O Hf O O O Hf Hf O Hf O Hf Hf O O Hf O O O O Hf O O O O Hf Hf O O O Hf O O Hf O O O O Hf O Hf Hf O O Hf Hf Hf O O O O O O O O O Hf O O Hf Hf Hf Hf O O O O Hf O O O O O La O La O O O O O O O Eu La Eu Eu La Eu O O O", "tags": "00010101100101010011101101110001011110000001000010010101011110101100010112121211111222221212111212222222112122211212121121221211112122121122211111111111111111111111", "positions_angstrom": [[7.743, 0.365, 5.401], [9.655, 6.299, 8.019], [7.18, 1.645, 6.276], [8.287, 6.711, 10.741], [1.966, 5.513, 5.603], [2.846, 4.028, 9.524], [10.245, 7.582, 7.234], [1.928, 9.005, 10.08], [0.878, 10.191, 10.588], [6.762, 8.245, 5.206], [7.498, 1.3, 7.854], [9.631, 1.722, 10.514], [8.402, 5.485, 7.369], [6.385, 9.877, 12.64], [0.429, 5.288, 7.941], [9.055, 1.608, 12.103], [3.124, 0.401, 6.627], [3.268, 7.054, 7.365], [1.459, 6.531, 11.748], [2.423, 3.564, 10.974], [5.434, 4.917, 11.646], [9.973, 4.476, 5.649], [5.446, 6.275, 10.832], [6.866, 6.429, 10.076], [5.882, 6.712, 7.194], [9.458, 5.71, 13.191], [8.19, 8.126, 11.501], [7.208, 10.069, 9.985], [1.796, 0.036, 7.497], [5.55, 1.588, 6.076], [4.544, 6.226, 7.952], [1.345, 7.503, 10.421], [3.195, 3.532, 8.044], [9.349, 6.714, 9.532], [4.961, 3.2, 15.723], [7.734, 2.455, 12.475], [10.275, 4.51, 13.945], [1.057, 1.199, 8.392], [6.973, 10.341, 8.403], [4.412, 6.795, 5.067], [4.245, 4.676, 7.569], [9.366, 8.758, 5.215], [4.045, 2.17, 8.152], [5.168, 7.543, 11.835], [7.913, 9.271, 5.795], [8.308, 4.665, 5.972], [7.144, 5.593, 5.168], [2.264, 9.379, 8.542], [3.44, 3.092, 12.12], [2.872, 6.86, 5.787], [5.365, 10.351, 8.045], [4.444, 6.423, 9.553], [7.734, 9.245, 7.444], [3.234, 9.165, 11.013], [6.051, 6.814, 5.582], [1.539, 2.234, 10.797], [7.751, 3.126, 5.946], [7.555, 9.63, 11.565], [10.232, 1.774, 13.259], [2.749, 7.056, 12.554], [0.182, 6.744, 12.725], [1.903, 3.441, 7.032], [8.647, 5.514, 11.796], [0.908, 4.65, 6.508], [1.626, 4.885, 11.606], [3.805, 8.293, 12.286], [0.64, 10.018, 6.526], [0.274, 8.526, 6.035], [4.538, 0.976, 7.194], [0.586, 1.221, 9.988], [1.712, 7.989, 5.397], [8.821, 10.483, 12.149], [8.707, 9.769, 18.859], [2.336, 5.865, 22.112], [0.031, 2.472, 19.671], [10.31, 2.37, 21.905], [7.783, 0.516, 16.367], [2.337, 9.366, 22.115], [4.858, 2.399, 19.837], [4.958, 5.874, 19.544], [3.812, 0.721, 19.484], [10.489, 5.854, 19.835], [3.346, 9.96, 16.603], [3.803, 9.364, 23.512], [6.467, 0.622, 22.41], [7.582, 2.373, 22.113], [5.055, 5.871, 21.928], [6.467, 7.619, 22.411], [3.794, 2.77, 16.838], [5.098, 0.618, 23.885], [6.666, 6.004, 18.3], [7.913, 4.122, 23.929], [0.038, 9.17, 19.697], [6.236, 4.21, 20.183], [1.089, 4.112, 20.304], [7.58, 9.371, 22.115], [1.463, 4.078, 16.014], [3.803, 2.364, 23.512], [9.06, 2.37, 23.493], [10.352, 7.62, 23.86], [7.912, 0.622, 23.928], [10.308, 5.869, 21.905], [3.802, 5.865, 23.51], [5.054, 9.37, 21.929], [1.127, 7.572, 20.333], [2.316, 1.19, 16.652], [2.655, 7.614, 23.929], [0.651, 8.972, 17.875], [2.655, 4.115, 23.928], [5.098, 7.616, 23.886], [1.223, 0.615, 22.393], [9.11, 4.355, 19.64], [3.64, 7.863, 16.949], [1.223, 4.115, 22.39], [3.92, 7.925, 19.062], [2.654, 0.614, 23.933], [7.582, 4.02, 18.395], [9.06, 5.869, 23.493], [2.435, 4.332, 17.813], [3.751, 4.052, 19.528], [10.353, 4.116, 23.861], [8.699, 4.586, 16.786], [10.35, 0.619, 23.861], [5.098, 4.118, 23.886], [6.178, 7.635, 20.282], [5.056, 2.372, 21.929], [6.314, 0.65, 20.292], [6.144, 9.48, 18.266], [4.83, 9.542, 19.83], [3.928, 5.789, 17.743], [2.338, 2.363, 22.114], [7.538, 7.929, 18.715], [1.222, 7.616, 22.39], [9.059, 9.369, 23.493], [7.349, 0.71, 18.312], [7.582, 5.87, 22.114], [1.474, 2.457, 18.225], [9.156, 7.403, 19.703], [7.913, 7.619, 23.927], [6.467, 4.12, 22.411], [10.308, 9.369, 21.905], [2.443, 1.542, 14.687], [0.658, 0.598, 20.197], [6.214, 2.402, 18.321], [8.498, 6.313, 14.337], [0.202, 6.468, 15.953], [8.338, 7.698, 16.871], [5.557, 10.035, 14.786], [0.971, 5.689, 18.11], [4.265, 4.074, 14.513], [5.353, 7.783, 15.915], [0.349, 0.958, 16.106], [5.532, 1.925, 14.85], [8.862, 2.134, 18.485], [2.289, 7.075, 15.867], [9.609, 9.653, 16.52], [1.152, 10.25, 13.634], [6.968, 6.184, 15.918], [2.132, 3.62, 14.018], [9.412, 2.729, 15.483], [5.574, 3.17, 12.774], [0.063, 8.829, 14.817], [6.183, 4.098, 16.307], [3.706, 9.275, 13.55]]}, "structure_after_r2SCAN": {"cell_angstrom": [10.5, 10.5, 29.0], "elements": "O Si Si Si O O O Si O O O O O O O Si O O Si Si O O Si O O Si O O Si O Si O Si O Si O O O Si O O O O O Si Si O O O Si O O O O Si O O Si O O O O O Si O Si O Si Si Si O O O O Hf O O O Hf Hf O Hf O Hf Hf O O Hf O O O O Hf O O O O Hf Hf O O O Hf O O Hf O O O O Hf O Hf Hf O O Hf Hf Hf O O O O O O O O O Hf O O Hf Hf Hf Hf O O O O Hf O O O O O La O La O O O O O O O Eu La Eu Eu La Eu O O O", "tags": "00010101100101010011101101110001011110000001000010010101011110101100010112121211111222221212111212222222112122211212121121221211112122121122211111111111111111111111", "positions_angstrom": [[7.743, 0.365, 5.401], [9.655, 6.299, 8.019], [7.18, 1.645, 6.276], [8.324, 6.813, 10.697], [1.966, 5.513, 5.603], [2.798, 4.031, 9.497], [10.245, 7.582, 7.234], [1.934, 9.032, 10.078], [0.846, 10.189, 10.552], [6.762, 8.245, 5.206], [7.498, 1.3, 7.854], [9.732, 1.865, 10.455], [8.402, 5.485, 7.369], [6.469, 10.047, 12.619], [0.429, 5.288, 7.941], [9.196, 1.699, 12.044], [3.124, 0.401, 6.627], [3.268, 7.054, 7.365], [1.607, 6.557, 11.666], [2.499, 3.533, 10.964], [5.536, 5.082, 11.648], [9.973, 4.476, 5.649], [5.508, 6.402, 10.789], [6.911, 6.557, 10.005], [5.882, 6.712, 7.194], [9.581, 5.819, 13.047], [8.228, 8.205, 11.497], [7.209, 10.098, 9.97], [1.796, 0.036, 7.497], [5.55, 1.588, 6.076], [4.544, 6.226, 7.952], [1.479, 7.482, 10.325], [3.195, 3.532, 8.044], [9.392, 6.812, 9.5], [5.282, 3.541, 15.677], [7.942, 2.617, 12.45], [10.408, 4.656, 13.832], [1.057, 1.199, 8.392], [6.973, 10.341, 8.403], [4.412, 6.795, 5.067], [4.245, 4.676, 7.569], [9.366, 8.758, 5.215], [4.045, 2.17, 8.152], [5.252, 7.721, 11.729], [7.913, 9.271, 5.795], [8.308, 4.665, 5.972], [7.144, 5.593, 5.168], [2.264, 9.379, 8.542], [3.618, 3.14, 12.031], [2.872, 6.86, 5.787], [5.365, 10.351, 8.045], [4.461, 6.45, 9.545], [7.734, 9.245, 7.444], [3.176, 9.285, 11.084], [6.051, 6.814, 5.582], [1.697, 2.135, 10.825], [7.751, 3.126, 5.946], [7.613, 9.721, 11.544], [10.389, 1.845, 13.153], [2.901, 7.07, 12.491], [0.317, 6.823, 12.592], [1.903, 3.441, 7.032], [8.739, 5.577, 11.684], [0.908, 4.65, 6.508], [1.757, 4.9, 11.597], [3.888, 8.39, 12.28], [0.64, 10.018, 6.526], [0.274, 8.526, 6.035], [4.538, 0.976, 7.194], [0.641, 1.237, 9.98], [1.712, 7.989, 5.397], [8.883, 10.601, 12.022], [9.056, 10.173, 18.572], [2.692, 6.33, 21.794], [0.33, 2.928, 19.418], [10.665, 2.834, 21.588], [8.17, 0.963, 16.128], [2.693, 9.83, 21.797], [5.203, 2.831, 19.539], [5.288, 6.317, 19.304], [4.164, 1.152, 19.178], [10.77, 6.325, 19.552], [3.661, 10.333, 16.4], [4.158, 9.829, 23.195], [6.823, 1.086, 22.093], [7.938, 2.837, 21.795], [5.41, 6.335, 21.611], [6.823, 8.084, 22.093], [4.096, 3.178, 16.781], [5.453, 1.083, 23.567], [6.98, 6.427, 18.076], [8.269, 4.586, 23.612], [0.375, 9.636, 19.421], [6.589, 4.633, 19.916], [1.464, 4.59, 19.946], [7.935, 9.835, 21.798], [1.803, 4.555, 15.935], [4.158, 2.828, 23.195], [9.415, 2.834, 23.176], [10.707, 8.084, 23.542], [8.267, 1.087, 23.61], [10.664, 6.333, 21.588], [4.157, 6.329, 23.193], [5.41, 9.834, 21.612], [1.439, 8.029, 20.043], [2.629, 1.569, 16.538], [3.01, 8.078, 23.611], [1.116, 9.506, 17.646], [3.01, 4.579, 23.611], [5.454, 8.08, 23.568], [1.578, 1.079, 22.076], [9.457, 4.779, 19.39], [3.758, 8.218, 16.782], [1.578, 4.579, 22.073], [4.242, 8.351, 18.87], [3.01, 1.079, 23.616], [7.91, 4.426, 18.156], [9.415, 6.333, 23.175], [2.666, 4.768, 17.769], [4.118, 4.494, 19.353], [10.709, 4.581, 23.544], [9.023, 4.942, 16.574], [10.706, 1.084, 23.543], [5.454, 4.583, 23.569], [6.53, 8.112, 19.991], [5.411, 2.836, 21.612], [6.659, 1.071, 20.002], [6.494, 9.919, 17.956], [5.184, 9.974, 19.529], [4.16, 6.216, 17.575], [2.693, 2.828, 21.797], [7.855, 8.352, 18.415], [1.578, 8.08, 22.073], [9.414, 9.833, 23.175], [7.715, 1.118, 18.065], [7.937, 6.334, 21.796], [1.765, 2.857, 18.018], [9.486, 7.855, 19.381], [8.268, 8.084, 23.61], [6.823, 4.585, 22.094], [10.663, 9.834, 21.588], [2.838, 1.966, 14.601], [0.971, 1.058, 19.931], [6.577, 2.788, 18.079], [8.651, 6.541, 14.127], [0.413, 6.694, 15.679], [8.602, 8.064, 16.578], [5.697, 10.321, 14.787], [1.267, 6.211, 17.866], [4.678, 4.432, 14.423], [5.491, 8.158, 15.797], [0.718, 1.337, 15.906], [5.824, 2.224, 14.868], [9.191, 2.55, 18.246], [2.495, 7.43, 15.623], [9.97, 9.985, 16.216], [1.61, 10.621, 13.468], [7.092, 6.543, 15.677], [2.511, 4.095, 13.962], [9.572, 2.935, 15.306], [5.793, 3.236, 12.673], [0.435, 9.152, 14.494], [6.5, 4.452, 16.24], [3.861, 9.383, 13.529]]}, "run_times": ["melt and quench of 2 cells with the learned potential PET-MAD, 64 runs (164 atoms): 2,066 to 4,894 s each on 4 vCPUs (AMD EPYC, Intel Xeon).", "r²SCAN relaxation in VASP, 127 runs (164 atoms): 2,316 to 6,812 s each on 16 vCPUs (AMD EPYC, Intel Xeon).", "HSE06 single point in VASP, 4 runs (164 atoms): 1,960 to 2,099 s each on 16 vCPUs (AMD EPYC)."]}